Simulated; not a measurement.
{"formula": "Y2AgAuS4", "space_group": "P-6m2", "property": "Pockels effect", "method": {"name": "r²SCAN perturbation theory for χ⁽²⁾, the Raman tensors and the Born charges, and r²SCAN+rVV10 finite displacements for the vibrations at Γ, in a clamped cell at 0 K and at low optical frequency", "program": "The DFT code, with our own scripts for combining those by Veithen, Gonze and Ghosez's formula", "known_error": "In our tests on ten bulk crystals with gaps over 1.5 eV in r²SCAN, a main entry was typically 16% from the measured one and 0.6 to 1.3 times it, but three or four times off against films of AlN and GaN, and other entries were rougher."}, "notes": ["r is in Voigt's notation, with x along a and z along c. Symmetry gives the entries that aren't listed, and all change sign in the inverted crystal.", "Each largest value is over all polarisations of the light and directions of the field. The field's sense, which isn't given, is the one that makes r positive, and its parts' signs follow that.", "A field E changes the refractive index n by −n³rE/2.", "The values leave out spin–orbit coupling.", "The remaining notes are on the crystal's structure and ground state.", "r²SCAN+rVV10 puts Cu's and Ag's filled d levels too high, so such a compound's gap is typically 0.6 to 1.1 eV too narrow, and can close.", "With spin–orbit coupling a gap in r²SCAN+rVV10 is usually too narrow, so it needn't be nearer the real one than the gap without."], "values": {"largest_r_pm_per_V": 0.01, "largest_n3r_pm_per_V": 0.06, "largest_n3r_over_the_permittivity_along_the_field_pm_per_V": 0.01, "of_the_largest_r": {"light_polarised": "along a", "field": "at θ = 90° from z and φ = 90° from x", "electrons_part_pm_per_V": 0.07, "ions_part_pm_per_V": -0.06, "clamped_permittivity_along_the_field": 9.98, "vibrations_that_give_most": [{"frequency_cm-1": 208, "part_pm_per_V": -0.7, "kinetic_energy": "92% on S"}, {"frequency_cm-1": 220, "part_pm_per_V": 0.55, "kinetic_energy": "71% on S and 29% on Y"}]}, "r_pm_per_V": {"r22": -0.01}, "electrons_parts_pm_per_V": {"r22": -0.07}, "ions_parts_pm_per_V": {"r22": 0.06}, "refractive_indices_for_light_polarised": {"across c": 2.223, "along c": 2.527}}, "structure": {"cell": {"a": 4.046, "c": 14.884}, "sites": [["Ag", "1a", 0, 0, 0], ["Y", "2h", "1/3", "2/3", 0.2523], ["Au", "1f", "2/3", "1/3", 0.5], ["S", "2g", 0, 0, 0.157], ["S", "2i", "2/3", "1/3", 0.3469]], "relaxed_in": "r²SCAN+rVV10", "starting_structure": "a calculated one from the Open Quantum Materials Database"}, "ground_state": {"method": "r²SCAN+rVV10", "program": "dft", "energy_above_hull_meV_per_atom": 85, "magnetic_order": "none"}, "notes_on_the_results": {"notes": ["The electrons' response keeps r²SCAN's own gap, which is about 2.1 eV on its k-mesh, though a mesh can miss the band edges. The cell is clamped, as above its acoustic resonances, so the part that a piezoelectric strain adds is left out.", "The product n³r is largest for about the same light and field as r.", "The ratio of n³r to the clamped permittivity along the field is largest for about the same light and field as r."]}, "run_times": {"this_property": ["r²SCAN DFPT Raman tensors and χ⁽²⁾ with their ground state (8 atoms, 72 k-points, 192-point k-mesh for the density and further k-points of its own for the field's response): 69 s on 16 vCPUs (AMD EPYC).", "r²SCAN+rVV10 finite-difference Γ-point phonons with their ground state (8 atoms, 98 k-points): 25 s on 16 vCPUs (AMD EPYC).", "r²SCAN DFPT permittivity and Born charges with their ground state (8 atoms, 98 k-points, further k-points of its own for the field's response): 21 s on 16 vCPUs (AMD EPYC).", "Together these used 31 vCPU-minutes."]}}